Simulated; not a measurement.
{"formula": "SrIn6Sn2", "space_group": "P4/mmm", "property": "electric field gradients and quadrupole couplings", "method": {"name": "r²SCAN", "program": "dft", "known_error": "In our tests on 74 crystals, 83 quadrupole couplings of various elements lay typically 10% from the measured ones, and within 25% four times in five, though small ones can be far off."}, "notes": ["The gradients are for atoms at rest. Vzz is the tensor's principal value of largest size. A coupling is the size of eQVzz/h, for the isotope's tabulated quadrupole moment Q (Stone, IAEA, INDC(NDS)-0833, 2021). A site's number counts its element's sites in the structure's order.", "Spin–orbit coupling is left out, which can move the gradients at and beside In and Sn. In our tests it moved some heavy elements' by next to nothing, and Bi's in Bi₂Se₃ by over half.", "The remaining notes are on the crystal's structure and ground state.", "r²SCAN puts grey tin, the reference for Sn, about 0.1 eV per atom too far below white tin, the metal (against the real difference in Mehl et al., arXiv:2010.07168). So a metal's formation energy can be about 0.1 eV too high for each Sn atom, as our fit to measured intermetallics also finds, with a wide scatter. That changes its energy above the hull only where elemental Sn is a competing phase."], "caution": "Some of these results are doubtful; see the notes after them.", "structure": {"cell": {"a": 4.6, "c": 12.237}, "sites": [["Sr", "1a", 0, 0, 0], ["In", "1b", 0, 0, 0.5], ["In", "1d", 0.5, 0.5, 0.5], ["In", "4i", 0, 0.5, 0.2892], ["Sn", "2h", 0.5, 0.5, 0.1205]], "relaxed_in": "r²SCAN", "starting_structure": "a calculated one from the Alexandria database"}, "values": {"sites": {"Sr": {"Vzz_1e21_V_per_m2": 3.66, "asymmetry": 0.0, "isotope": "87Sr", "quadrupole_coupling_size_MHz": 27.0, "highest_NQR_line_MHz": 4.5}, "In1": {"Vzz_1e21_V_per_m2": 2.67, "asymmetry": 0.0, "Vzz_axis": "along c", "isotope": "115In", "quadrupole_coupling_size_MHz": 49.9, "highest_NQR_line_MHz": 8.31}, "In2": {"Vzz_1e21_V_per_m2": 4.9, "asymmetry": 0.0, "Vzz_axis": "along c", "isotope": "115In", "quadrupole_coupling_size_MHz": 91.5, "highest_NQR_line_MHz": 15.3}, "In3": {"Vzz_1e21_V_per_m2": -2.33, "asymmetry": 0.76, "Vzz_axis": "at right angles to c", "isotope": "115In", "quadrupole_coupling_size_MHz": 43.5, "highest_NQR_line_MHz": 6.91}, "Sn": {"Vzz_1e21_V_per_m2": 11.1, "asymmetry": 0.0}}}, "ground_state": {"method": "r²SCAN", "program": "dft", "energy_above_hull_meV_per_atom": 76, "magnetic_order": "none"}, "notes_on_the_results": {"notes": ["At In1, a coarser mesh of k-points changes the gradient by 5%.", "At In2, a coarser mesh of k-points changes the gradient by 6%.", "By Löwdin's projections, In1's p orbital along the axis of Vzz holds 0.51 electrons, and the two across it 0.55 each on average; In2's p orbital along the axis of Vzz holds 0.48 electrons, and the two across it 0.55 each on average; In3's p orbital along the axis of Vzz holds 0.59 electrons, and the two across it 0.59 each on average. These counts move charge from anions to cations, so they compare only between sites with like neighbours, and to about 0.03 electron. In our tests an imbalance of under 0.2 electron followed the gradient poorly.", "At Sr and Sn, a coarser mesh of k-points may change the gradient by up to a quarter, or by 0.04 × 10²¹ V/m² where it is small.", "The remaining notes are on the crystal's structure and ground state.", "Another structure of this formula, one from Alexandria in space group P-3m1, lies 17 meV per atom below the crystal."]}, "run_times": {"this_property": ["r²SCAN single point with electric field gradients (9 atoms, 1,568 k-points): 17 s on 16 vCPUs (Intel Xeon).", "r²SCAN single point with electric field gradients (9 atoms, 726 k-points): 45 s on 4 vCPUs (Intel Xeon).", "r²SCAN single point (9 atoms, 384 k-points): 36 s on 4 vCPUs (Intel Xeon).", "Together these used 9.9 vCPU-minutes."]}}